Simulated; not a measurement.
{"formula": "RbHTeOF4", "space_group": "C2/c", "property": "electric field gradients and quadrupole couplings", "method": {"name": "r²SCAN", "program": "dft", "known_error": "In our tests on 74 crystals, 83 quadrupole couplings of various elements lay typically 10% from the measured ones, and within 25% four times in five, though small ones can be far off."}, "notes": ["The gradients are for atoms at rest. Vzz is the tensor's principal value of largest size. A coupling is the size of eQVzz/h, for the isotope's tabulated quadrupole moment Q (Stone, IAEA, INDC(NDS)-0833, 2021). A site's number counts its element's sites in the structure's order.", "Spin–orbit coupling is left out, which can move the gradients at and beside Te. In our tests it moved some heavy elements' by next to nothing, and Bi's in Bi₂Se₃ by over half.", "Our tests had no ²H. Where water or a CH₃, NH₃ or NH₄ group turns, a measured coupling is an average, and can be far smaller.", "The remaining notes are on the crystal's structure and ground state.", "The gap of a halide in r²SCAN is typically 25 to 35% too narrow, by our tests."], "caution": "Some of these results are doubtful; see the notes after them.", "values": {"sites": {"Rb": {"Vzz_1e21_V_per_m2": 2.69, "asymmetry": 0.65, "Vzz_axis": "at 74° to its shortest bond (to F)", "isotope": "87Rb", "quadrupole_coupling_size_MHz": 8.68, "highest_NQR_line_MHz": 4.63}, "H": {"Vzz_1e21_V_per_m2": 3.36, "asymmetry": 0.12, "isotope": "2H", "quadrupole_coupling_size_MHz": 0.232, "highest_NQR_line_MHz": 0.181}, "Te": {"Vzz_1e21_V_per_m2": -57.8, "asymmetry": 0.09}, "O": {"Vzz_1e21_V_per_m2": -13.0, "asymmetry": 0.91, "isotope": "17O", "quadrupole_coupling_size_MHz": 8.05, "highest_NQR_line_MHz": 2.16}, "F1": {"Vzz_1e21_V_per_m2": 12.3, "asymmetry": 0.07}, "F2": {"Vzz_1e21_V_per_m2": 11.1, "asymmetry": 0.29}, "F3": {"Vzz_1e21_V_per_m2": 11.0, "asymmetry": 0.08}, "F4": {"Vzz_1e21_V_per_m2": 10.2, "asymmetry": 0.22}}}, "structure": {"cell": {"a": 15.815, "b": 4.864, "c": 13.723, "beta": 93.59}, "sites": [["Rb", "8f", 0.1499, 0.1062, 0.3694], ["H", "8f", 0.1814, 0.1399, 0.1274], ["Te", "8f", 0.0876, 0.4673, 0.6227], ["O", "8f", 0.1872, 0.3241, 0.1565], ["F", "8f", 0.0287, 0.1812, 0.1468], ["F", "8f", 0.1008, 0.3785, 0.7657], ["F", "8f", 0.1006, 0.3921, 0.9862], ["F", "8f", 0.1786, 0.1822, 0.5896]], "relaxed_in": "r²SCAN", "starting_structure": "a calculated one from the Materials Project"}, "ground_state": {"method": "r²SCAN", "program": "dft", "energy_above_hull_meV_per_atom": 0, "magnetic_order": "none"}, "notes_on_the_results": {"notes": ["Where the asymmetry is near 1, Vzz's sign and axis say little.", "The remaining notes are on the crystal's structure and ground state.", "The crystal's relaxation began in space group Cc with 32 atoms in the primitive cell, and ended within 0.03 Å of the higher symmetry of space group C2/c."]}, "run_times": {"this_property": ["r²SCAN single point with electric field gradients (32 atoms, 80 k-points): 31 s on 16 vCPUs (AMD EPYC)."]}}